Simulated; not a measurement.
{"formula": "RbAg2(CO3)2", "space_group": "P-1", "property": "electric field gradients and quadrupole couplings", "method": {"name": "r²SCAN", "program": "dft", "known_error": "In our tests on 74 crystals, 83 quadrupole couplings of various elements lay typically 10% from the measured ones, and within 25% four times in five, though small ones can be far off."}, "notes": ["The gradients are for atoms at rest. Vzz is the tensor's principal value of largest size. A coupling is the size of eQVzz/h, for the isotope's tabulated quadrupole moment Q (Stone, IAEA, INDC(NDS)-0833, 2021). A site's number counts its element's sites in the structure's order."], "caution": "Some of these results are doubtful; see the notes after them.", "values": {"sites": {"Rb": {"Vzz_1e21_V_per_m2": -7.75, "asymmetry": 0.75, "Vzz_axis": "at 13° to its shortest bond (to O)", "isotope": "87Rb", "quadrupole_coupling_size_MHz": 25.0, "highest_NQR_line_MHz": 13.6}, "Ag": {"Vzz_1e21_V_per_m2": -7.24, "asymmetry": 0.56}, "C": {"Vzz_1e21_V_per_m2": 2.83, "asymmetry": 0.29}, "O1": {"Vzz_1e21_V_per_m2": 11.4, "asymmetry": 0.52, "isotope": "17O", "quadrupole_coupling_size_MHz": 7.04, "highest_NQR_line_MHz": 2.01}, "O2": {"Vzz_1e21_V_per_m2": 10.2, "asymmetry": 0.22, "isotope": "17O", "quadrupole_coupling_size_MHz": 6.32, "highest_NQR_line_MHz": 1.88}, "O3": {"Vzz_1e21_V_per_m2": 9.81, "asymmetry": 0.71, "isotope": "17O", "quadrupole_coupling_size_MHz": 6.07, "highest_NQR_line_MHz": 1.69}}}, "structure": {"cell": {"a": 5.626, "b": 5.856, "c": 6.209, "alpha": 115.72, "beta": 103.32, "gamma": 98.47}, "sites": [["Rb", "1a", 0, 0, 0], ["Ag", "2i", 0.2964, 0.6882, 0.434], ["C", "2i", 0.2621, 0.2721, 0.6881], ["O", "2i", 0.0658, 0.2986, 0.7547], ["O", "2i", 0.3091, 0.3467, 0.5287], ["O", "2i", 0.4175, 0.1699, 0.7738]], "relaxed_in": "r²SCAN", "starting_structure": "a calculated one from the Alexandria database"}, "ground_state": {"method": "r²SCAN", "program": "dft", "energy_above_hull_meV_per_atom": 50, "magnetic_order": "none"}, "notes_on_the_results": {"notes": ["At Ag, C, O1, O2 and O3, a coarser mesh of k-points may change the gradient by up to a quarter, or by 0.04 × 10²¹ V/m² where it is small.", "The remaining notes are on the crystal's structure and ground state.", "Started from a learned potential's guess instead, DFT relaxes the crystal into another form, with space group P-1 and 15.00 Å³ per atom, which is 50 meV per atom lower, and which the energy above the hull doesn't count.", "The ground state's Fermi level lies about 0.3 eV below a gap of about 2.5 eV, with 1 hole between them for every 11 atoms.", "By the formula's charges, there are holes on its Ag or its anions, which r²SCAN may spread too far. So the real crystal may have moments or a gap, as most other salts with such holes do in our calculations."]}, "run_times": {"this_property": ["r²SCAN single point with electric field gradients, 2 runs (11 atoms): 23 s (560 k-points) and 49 s (1,200 k-points) on 16 vCPUs (Intel Xeon)."]}}